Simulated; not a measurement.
{"formula": "Sr2Co2Ge2C", "space_group": "C2/m", "property": "magnetic moments under pressure", "method": {"name": "r²SCAN, from cells of slightly less and more volume with the shape and atoms relaxed, at 0 K", "program": "dft", "known_error": "In our tests of r²SCAN on three strongly magnetic metals, the net moment's fall with pressure was within 12% of the measured one in two of them, but three times too small in YFe₂, and in 29 crystals whose d ln m/d ln V was 1 or more, another meta-GGA found no magnetic order in half, and typically differed by a factor of two in the rest."}, "notes": ["The remaining notes are on the crystal's structure and ground state.", "r²SCAN puts the magnetic metals Cr, Fe and Co too low in energy beside many of their compounds, so one that has been made can seem unstable, most of all where that element is among its competing phases.", "r²SCAN can give a metal moments that are too large, or that the real one lacks, and can choose the wrong order."], "caution": "The crystal's structure or ground state is in some doubt; see the notes after the results.", "values": {"log_moment_slope_with_log_volume": 3.05, "hydrostatic_bulk_modulus_GPa": 59.9}, "structure": {"cell": {"a": 11.182, "b": 4.102, "c": 7.274, "beta": 127.02}, "sites": [["Sr", "4i", 0.4437, 0, 0.6944], ["Co", "4i", 0.1798, 0, 0.0733], ["Ge", "4i", 0.1937, 0, 0.7626], ["C", "2a", 0, 0, 0]], "relaxed_in": "r²SCAN", "starting_structure": "a calculated one from the Alexandria database"}, "ground_state": {"method": "r²SCAN", "program": "dft", "energy_above_hull_meV_per_atom": 88, "magnetic_order": "antiferromagnetic"}, "notes_on_the_results": {"notes": ["With 2% less and more volume (steps of 0.02 in ln V), and the shape and atoms relaxed, in the same magnetic order, the pressure changes by +1.25 and −1.15 GPa, which is a bulk modulus of 59.9 GPa. Each 1% of volume changes a by 0.29%, b by 0.18% and c by 0.32%, and the angles too.", "The integral of the spin density's size, which is 0.27 μB per atom, changes by −6.07% when squeezed and by +6.11% when stretched, so d ln m/d ln V is 3.05.", "The remaining notes are on the crystal's structure and ground state.", "In its magnetic order, a distortion strains the crystal by up to 0.9% and shifts atoms by up to 0.04 Å, which is averaged out in the structure that is given."]}, "run_times": {"this_property": ["r²SCAN relaxation in a fixed cell, 11 runs (14 atoms, 330 k-points, spin-polarised): from 65 s (2 steps) to 2.2 min (5 steps) on 16 vCPUs (AMD EPYC), summing to 19 min."]}}